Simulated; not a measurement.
{"formula": "Y2Re3Si5", "space_group": "P4/mnc", "property": "relaxed structure and formation energy", "method": {"name": "r²SCAN", "program": "our DFT code", "known_error": "On alloys and other crystals with few anions or none in our tests, it missed measured formation enthalpies by 0.05 eV per atom and volumes by 1.5% on average. Its competing phases and elements may have used any of our builds. Put on one zero, their energies agreed within 0.13 meV per atom in nine of ten, but about one magnetic run in fifty ended in another state."}, "notes": ["A learned potential took the relaxation's first steps, and DFT finished it. No distortion of lower symmetry was looked for, except any that an order of spins or orbitals brings, so the crystal may be unstable against one.", "The values with spin–orbit coupling rest on a further run, with no atom moved. All the others leave it out. In our tests on six compounds, our DFT code and VASP differed by 0.01 eV per atom on average in the coupling's effect on the formation energy.", "The hull is built from a list of measured and predicted phases of these elements, in the same method. Most of those were relaxed by a learned potential and then loosely by DFT, which in a few left the potential's cell as it was.", "In our tests the cohesive energies of 22 transition metals missed by 0.4 eV per atom on average, and a compound carries its elements' errors in proportion.", "The states at the Fermi level are averaged over about 0.1 eV.", "A label such as Re1 counts that element's sites, in the structure's order.", "The formation energy is relative to hcp Y (ferromagnetic in r²SCAN, unlike the real metal; the moments lower that metal by about 40 meV per Y atom), hcp Re and diamond Si.", "Our list of phases has no other structure of this formula, so none was compared."], "values": {"formation_energy_eV_per_atom": -0.626, "energy_above_hull_meV_per_atom": 0, "cohesive_energy_eV_per_atom": 6.05, "band_gap_eV": 0.0, "states_at_fermi_level_per_eV_per_atom": 0.35, "unenhanced_sommerfeld_coefficient_mJ_per_K2_per_mol_of_atoms": 0.82, "density_g_per_cm3": 8.8, "volume_Å3_per_atom": 16.54, "magnetic_order": "none", "formation_energy_with_spin_orbit_eV_per_atom": -0.609, "band_gap_with_spin_orbit_eV": 0.0, "states_at_fermi_level_with_spin_orbit_per_eV_per_atom": 0.35, "dimensions_of_bonding": 3, "is_polar": false, "nearest_neighbours_Å": {"Re–Si": 2.46, "Y–Si": 2.84}, "neighbours": {"Y": "9 Si at 2.84 to 3.22 Å and 5 Re (2 at 3.12, 2 at 3.30 and 1 at 3.49 Å)", "Re1": "6 Si (4 at 2.47 and 2 at 2.66 Å), 2 Re at 2.76 Å and 4 Y at 3.30 Å", "Re2": "6 Si (1 at 2.46, 3 at 2.47 and 2 at 2.53 Å), 2 Re at 2.99 Å and 3 Y (2 at 3.12 and 1 at 3.49 Å)", "Si1": "4 Re at 2.53 Å, 2 Si at 2.74 and 2.78 Å and 4 Y at 3.06 Å", "Si2": "3 Re (2 at 2.47 and 1 at 2.66 Å), 4 Si (2 at 2.58 and 2 at 2.76 Å) and 4 Y (2 at 3.15 and 2 at 3.22 Å)", "Si3": "4 Re (1 at 2.46 and 3 at 2.47 Å), 2 Si at 2.58 Å and 3 Y (1 at 2.84 and 2 at 2.94 Å)"}, "shortest_distances_of_other_pairs_Å": {"Y–Y": 3.87}, "lowest_mixture_of_other_formulas": [{"formula": "Re4Si7", "space_group": "Cm", "share_of_atoms": 0.412, "formation_energy_eV_per_atom": -0.421, "structure_is_from": "the Materials Project"}, {"formula": "YSi", "space_group": "Cmcm", "share_of_atoms": 0.325, "formation_energy_eV_per_atom": -0.9, "structure_is_from": "the Materials Project"}, {"formula": "YRe4Si2", "space_group": "P4_2/mnm", "share_of_atoms": 0.263, "formation_energy_eV_per_atom": -0.519, "structure_is_from": "the Materials Project"}], "energy_above_that_mixture_meV_per_atom": -24}, "measured": ["Measured: band gap 0 eV (Fe3Sc2Si5 type, a metal, no gap)."], "structure": {"cell": {"a": 10.949, "c": 5.518}, "sites": [["Y", "8h", 0.0782, 0.2376, 0], ["Re", "4d", 0, 0.5, 0.25], ["Re", "8h", 0.3525, 0.6245, 0], ["Si", "4e", 0, 0, 0.2485], ["Si", "8g", 0.172, 0.672, 0.25], ["Si", "8h", 0.1858, 0.4738, 0]], "relaxed_in": "r²SCAN", "before_relaxation": {"source": "a calculated one from the Materials Project", "space_group": "P4/mnc", "cell": {"a": 10.951, "c": 5.522}, "sites": [["Y", "8h", 0.078, 0.2376, 0], ["Re", "4d", 0, 0.5, 0.25], ["Re", "8h", 0.3522, 0.6248, 0], ["Si", "4e", 0, 0, 0.2488], ["Si", "8g", 0.172, 0.672, 0.25], ["Si", "8h", 0.1857, 0.4738, 0]]}}, "notes_on_the_results": {"notes": ["The relaxed crystal is itself among the listed phases, one from the Materials Project, and the Materials Project or the COD lists a sample in its space group.", "No lower state came from starting with parallel or opposed spins."]}, "run_times": {"relaxation_and_ground_state": ["The learned potential PET-MAD, first guess at the structure, which DFT may not use (40 atoms): 11 s on 4 vCPUs (AMD EPYC).", "Our DFT code, r²SCAN single point, 11 runs: from 9 s (40 atoms, 72 k-points, light settings) to 68 s (80 atoms, 36 k-points, spin-polarised, light settings) on 16 vCPUs (AMD EPYC), summing to 5.0 min.", "Our DFT code, r²SCAN relaxation (40 atoms, 72 k-points, 5 steps): 24 s on 16 vCPUs (AMD EPYC).", "Our DFT code, r²SCAN single point with band energies (40 atoms, 72 k-points, bands at 56 k-points): 32 s on 16 vCPUs (AMD EPYC).", "Our DFT code, r²SCAN single point with density of states (40 atoms, 32 k-points, 256-point k-mesh for the density of states): 27 s on 16 vCPUs (AMD EPYC).", "Our DFT code, r²SCAN+SOC single point with density of states (40 atoms, 32 k-points, 256-point k-mesh for the density of states): 73 s on 16 vCPUs (AMD EPYC).", "Together these used 2.0 vCPU-hours."]}}